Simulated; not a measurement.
{"formula": "Cr4AlB6", "space_group": "Cmmm", "property": "surface energy and work function", "of": {"face": "(0 1 0)", "terminations": ["Al, with Cr at 1.62 Å beneath it as cut", "Cr, with B at 0.60 Å beneath it as cut"]}, "method": {"name": "r²SCAN on a slab", "program": "dft", "known_error": "In our r²SCAN tests on four faces of Fe and Ni, work functions were 0.25 to 1.0 eV too low, and Fe's mean surface energy matched measurement; other magnets' are untested."}, "notes": ["Those differ slightly, which adds to the error of any difference between the runs, and can by itself fail a check.", "The slab was started in the crystal's magnetic order, and no other was tried at the face.", "The surface stress is rough: in our test on one face of a metal, it went from 0.8 to 1.9 N/m with the mesh and the thickness.", "The moments are sizes, for each element's outermost atoms, however deep those lie. Each is within a sphere whose radius is about 0.4 of its atom's shortest bond, so a change in that bond at the face changes the value by that alone.", "The cut breaks 45.3 Cr–Al (2.65 Å) and 11.3 Al–B (2.22 Å) bonds per nm², for the two new faces together.", "The slab's two sides differ, so its energy and stress are their means, and any pair of numbers is in the order of the terminations.", "The slab is bare and stoichiometric. A learned potential (PET-OMat) chose its cut and starting positions, from which r²SCAN relaxed it, with its middle held. A reconstruction may have been missed, and no other thickness was tried.", "The remaining notes are on the crystal's structure and ground state.", "r²SCAN can give a metal moments that are too large, or that the real one lacks, and can choose the wrong order."], "structure": {"cell": {"a": 2.949, "b": 21.139, "c": 2.996}, "sites": [["Cr", "4i", 0, 0.0764, 0], ["Cr", "4i", 0, 0.3123, 0], ["Al", "2c", 0.5, 0, 0.5], ["B", "4j", 0, 0.1484, 0.5], ["B", "4j", 0, 0.2298, 0.5], ["B", "4j", 0, 0.3951, 0.5]], "relaxed_in": "r²SCAN", "starting_structure": "a calculated one from the Materials Cloud three-dimensional crystals database, as copied in the data set Massive Atomic Diversity", "slab": {"atoms": 11, "thickness_A": 10.6, "surface_cell": {"a": 3.0, "b": 2.95, "gamma": 90.0}}}, "values": {"mean_surface_energy_J_per_m2": 2.35, "work_function_eV": [4.06, 4.11], "mean_tensile_surface_stress_averaged_over_directions_N_per_m": 0.6, "outer_atoms_move_out_from_slab_middle_A": [{"Al": 0.03}, {"Cr": 0.05}], "moment_within_spheres_of_topmost_atoms_μB": [{"Cr": 0.84}, {"Cr": 2.57}], "their_moment_within_spheres_in_the_crystal_μB": [{"Cr": 0.43}, {"Cr": 0.43}]}, "ground_state": {"method": "r²SCAN", "program": "dft", "energy_above_hull_meV_per_atom": 0, "magnetic_order": "ferrimagnetic"}, "notes_on_the_results": {"notes": ["Another cut of this face gives 2.54 J/m²."]}, "run_times": {"this_property": ["The learned potential PET-OMat, first guess at the structure, which DFT may not use (11 atoms): 10 s on 4 vCPUs (Intel Xeon).", "The learned potential PET-OMat, screening and relaxations of candidate slabs, 4 runs: from 26 s (at most 96 atoms, 1 face) to 2.5 min (at most 96 atoms, 14 faces) on 16 vCPUs (Intel Xeon), summing to 4.2 min.", "r²SCAN relaxation in a fixed cell, with its SCF unconverged (66 atoms, 39 k-points, spin-polarised, cell with vacuum): 19 min on 16 vCPUs (AMD EPYC).", "r²SCAN relaxation in a fixed cell, unfinished (66 atoms, 39 k-points, spin-polarised, cell with vacuum): 5.0 h on 32 vCPUs (AMD EPYC).", "r²SCAN relaxation in a fixed cell, 4 runs (spin-polarised, cell with vacuum): from 20 s (11 atoms, 169 k-points, 5 steps) to 2.4 min (44 atoms, 52 k-points, 7 steps) on 16 vCPUs (AMD EPYC), summing to 5.5 min.", "r²SCAN single point, 7 runs (spin-polarised): from 19 s (11 atoms, 361 k-points, cell with vacuum) to 3.2 min (44 atoms, 114 k-points, cell with vacuum) on 16 vCPUs (AMD EPYC), summing to 9.2 min.", "r²SCAN relaxation in a fixed cell (44 atoms, 52 k-points, spin-polarised, cell with vacuum, 5 steps): 18 min on 16 vCPUs (AMD EPYC).", "r²SCAN single point (44 atoms, 114 k-points, spin-polarised, cell with vacuum): 6.2 min on 16 vCPUs (AMD EPYC).", "Together these used 177 vCPU-hours.", "These runs were for 6 cuts of its faces together."]}}